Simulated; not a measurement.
{"formula": "LiLa2HO3", "space_group": "Immm", "property": "surface energy and band edges", "of": {"face": "(0 0 1)", "termination": "O, with La at 0.52 Å beneath it as cut"}, "method": {"name": "r²SCAN on a slab, with HSE06 for the band edges that are marked so", "program": "dft", "known_error": "In our tests on ten faces, ionisation energies were on average 0.4 eV off in HSE06 and 0.8 in r²SCAN, and up to 1.1 and 1.7 too low (MgO), and seven faces' affinities 0.3 and 0.4 eV off on average, and up to 0.9 and 1.2; the surface energy is untested."}, "notes": ["The cut breaks 14.9 La–O (2.41 Å) bonds per nm², for the two new faces together.", "The slab is bare and stoichiometric. A learned potential (PET-OMat) chose its cut and starting positions, from which r²SCAN relaxed it, with its middle held. A reconstruction may have been missed.", "The remaining notes are on the crystal's structure and ground state.", "The gap in r²SCAN is typically 20 to 30% too narrow, by our tests."], "values": {"surface_energy_J_per_m2": 1.08, "ionisation_energy_eV": 4.31, "electron_affinity_eV": 1.94, "ionisation_energy_hse06_eV": 4.75, "electron_affinity_hse06_eV": 1.62, "gap_at_face_eV": 2.36, "tensile_surface_stress_averaged_over_directions_N_per_m": 4.2, "outer_atoms_move_out_from_slab_middle_A": {"O": -0.08}}, "structure": {"cell": {"a": 3.569, "b": 3.77, "c": 12.906}, "sites": [["Li", "2a", 0, 0, 0], ["La", "4i", 0, 0, 0.3636], ["O", "2d", 0.5, 0, 0.5], ["O", "4i", 0, 0, 0.1768], ["H", "2b", 0, 0.5, 0.5]], "relaxed_in": "r²SCAN", "starting_structure": "a calculated one from the Materials Project", "slab": {"atoms": 21, "thickness_A": 19.4, "surface_cell": {"a": 3.57, "b": 3.77, "gamma": 90.0}}}, "ground_state": {"method": "r²SCAN", "program": "dft", "energy_above_hull_meV_per_atom": 0, "magnetic_order": "none"}, "run_times": {"this_property": ["The learned potential PET-OMat, first guess at the structure, which DFT may not use (7 atoms): 12 s on 4 vCPUs (AMD EPYC).", "The learned potential PET-OMat, screening and relaxations of candidate slabs, 3 runs (at most 128 atoms): from 30 s (1 face) to 3.0 min (12 faces) on 16 vCPUs (AMD EPYC), summing to 4.6 min.", "r²SCAN single point, 10 runs (cell with vacuum): from 13 s (56 atoms, 4 k-points) to 44 s (84 atoms, 9 k-points) on 16 vCPUs (AMD EPYC), summing to 4.6 min.", "r²SCAN single point, 12 runs: from 8 s (7 atoms, 126 k-points) to 36 s (28 atoms, 18 k-points, cell with vacuum) on 4 vCPUs (AMD EPYC), summing to 3.3 min.", "r²SCAN relaxation in a fixed cell, 9 runs (cell with vacuum): from 8 s (21 atoms, 25 k-points, 3 steps) to 1.7 min (84 atoms, 9 k-points, 9 steps) on 16 vCPUs (AMD EPYC), summing to 6.5 min.", "r²SCAN relaxation in a fixed cell (14 atoms, 25 k-points, cell with vacuum, 5 steps): 12 s on 4 vCPUs (AMD EPYC).", "r²SCAN single point with band energies, 5 runs (cell with vacuum): from 12 s (21 atoms, 36 k-points, bands at 44 k-points) to 1.7 min (84 atoms, 9 k-points, bands at 20 k-points) on 16 vCPUs (AMD EPYC), summing to 5.5 min.", "r²SCAN single point with band energies, 2 runs (7 atoms, bands at 1 k-point): 5 s (144 k-points) and 5 s (72 k-points) on 4 vCPUs (AMD EPYC).", "HSE06 single point with band energies (7 atoms, 144 k-points, bands at 1 k-point): 10 s on 16 vCPUs (AMD EPYC).", "HSE06 single point, 5 runs (cell with vacuum): from 18 s (14 atoms, 16 k-points) to 59 s (56 atoms, 4 k-points) on 16 vCPUs (AMD EPYC), summing to 3.6 min.", "Together these used 6.9 vCPU-hours.", "These runs were for 5 cuts of its faces together."]}}